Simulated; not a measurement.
{"series": "A free film of a compound in the phase polar orthorhombic (Pca2₁) with (011) faces, 4 layers of cations thick, at its crystal's own lattice, with 1 × (OH⁻ added on the polarisation's positive face and H⁺ added on its negative one) in the cell", "what_changes": "the compound", "about": "These values are gathered from the members' own records, and the series may have further members that aren't given here. A pair of members is compared in the methods that have both. The methods disagree on it if two put it in opposite orders, each by more than any stated margin, and it's otherwise too close to tell if one is within that margin. Signs are counted likewise. A percentage is null where the mean size is within the margin. Agreement between methods doesn't show that they're right.", "quantities": [{"quantity": "the mean surface energy of its two faces, against free H2O at 0 K, in J/m²", "methods_and_checks": ["Single points, in VASP unless another code is named, on r²SCAN+rVV10 structures that the learned potential PET-MAD searched, at 0 K with static nuclei. One-shot HSE06 is HSE06's energy and levels on r²SCAN+rVV10's orbitals, without self-consistency. It hasn't been checked against measurements. A search with twice the effort, from another seed, found a lower form, by over 0.02 J/m², in 3 of 34 films with an ending or moved ions that keep their phase. The largest gain was 0.09 J/m², or 8% of their mean surface energy. The records give the forms so found, but a film with no such start may have missed as much."], "members": [{"member": "HfO2", "note": "The bare film that its change counts from is only metastable, 0.54 J/m² over one that has left the phase, in r²SCAN+rVV10.", "r²SCAN+rVV10": 1.36, "r²SCAN": 1.137, "PBEsol": 1.044, "LDA": 1.2, "one-shot HSE06": 1.025, "HSE06": 1.02}, {"member": "ZrO2", "r²SCAN+rVV10": 1.235, "r²SCAN": 1.031, "PBEsol": 0.952, "LDA": 1.11, "one-shot HSE06": 0.945, "HSE06": 0.943}, {"member": "Hf0.5Zr0.5O2", "note": "The bare film that its change counts from is only metastable, 0.52 J/m² over one that has left the phase, in r²SCAN+rVV10.", "r²SCAN+rVV10": 1.292, "r²SCAN": 1.08, "PBEsol": 0.994, "LDA": 1.15, "one-shot HSE06": 0.982, "HSE06": 0.98}], "agreement": {"margin": 0.02, "all methods": {"on_each_member's_sign": {"agree": 3, "disagree": 0}, "on_each_pair's_order": {"agree": 3, "disagree": 0}}, "r²SCAN against r²SCAN+rVV10": {"on_each_member's_sign": {"agree": 3, "disagree": 0}, "on_each_pair's_order": {"agree": 3, "disagree": 0}, "mean_difference": -0.213, "mean_absolute_difference_as_percent_of_the_mean_size": 16.4, "mean_absolute_difference_in_changes_between_members_as_percent_of_their_mean_size": 15.2}, "PBEsol against r²SCAN+rVV10": {"on_each_member's_sign": {"agree": 3, "disagree": 0}, "on_each_pair's_order": {"agree": 3, "disagree": 0}, "mean_difference": -0.299, "mean_absolute_difference_as_percent_of_the_mean_size": 23.1, "mean_absolute_difference_in_changes_between_members_as_percent_of_their_mean_size": 26.4}, "LDA against r²SCAN+rVV10": {"on_each_member's_sign": {"agree": 3, "disagree": 0}, "on_each_pair's_order": {"agree": 3, "disagree": 0}, "mean_difference": -0.142, "mean_absolute_difference_as_percent_of_the_mean_size": 11.0, "mean_absolute_difference_in_changes_between_members_as_percent_of_their_mean_size": 28.0}, "one-shot HSE06 against r²SCAN+rVV10": {"on_each_member's_sign": {"agree": 3, "disagree": 0}, "on_each_pair's_order": {"agree": 3, "disagree": 0}, "mean_difference": -0.312, "mean_absolute_difference_as_percent_of_the_mean_size": 24.1, "mean_absolute_difference_in_changes_between_members_as_percent_of_their_mean_size": 36.0}, "HSE06 against r²SCAN+rVV10": {"on_each_member's_sign": {"agree": 3, "disagree": 0}, "on_each_pair's_order": {"agree": 3, "disagree": 0}, "mean_difference": -0.315, "mean_absolute_difference_as_percent_of_the_mean_size": 24.3, "mean_absolute_difference_in_changes_between_members_as_percent_of_their_mean_size": 38.4}}}, {"quantity": "the film's energy over the compound's usual crystal, against free H2O at 0 K, in meV per cation", "methods_and_checks": ["Single points, in VASP unless another code is named, on r²SCAN+rVV10 structures that the learned potential PET-MAD searched, at 0 K with static nuclei. One-shot HSE06 is HSE06's energy and levels on r²SCAN+rVV10's orbitals, without self-consistency. It hasn't been checked against measurements. A search with twice the effort, from another seed, found a lower form, by over 0.02 J/m², in 3 of 34 films with an ending or moved ions that keep their phase. The largest gain was 0.09 J/m², or 8% of their mean surface energy. The records give the forms so found, but a film with no such start may have missed as much."], "members": [{"member": "HfO2", "note": "The bare film that its change counts from is only metastable, 0.54 J/m² over one that has left the phase, in r²SCAN+rVV10.", "r²SCAN+rVV10": 832.8, "r²SCAN": 720.5, "PBEsol": 665.0, "LDA": 743.9, "one-shot HSE06": 665.7, "HSE06": 663.4}, {"member": "ZrO2", "r²SCAN+rVV10": 763.6, "r²SCAN": 658.3, "PBEsol": 614.4, "LDA": 695.2, "one-shot HSE06": 620.1, "HSE06": 619.2}, {"member": "Hf0.5Zr0.5O2", "note": "The bare film that its change counts from is only metastable, 0.52 J/m² over one that has left the phase, in r²SCAN+rVV10.", "r²SCAN+rVV10": 794.6, "r²SCAN": 686.0, "PBEsol": 636.5, "LDA": 715.6, "one-shot HSE06": 640.6, "HSE06": 639.5}], "agreement": {"margin": 3.0, "all methods": {"on_each_member's_sign": {"agree": 3, "disagree": 0}, "on_each_pair's_order": {"agree": 3, "disagree": 0}}, "r²SCAN against r²SCAN+rVV10": {"on_each_member's_sign": {"agree": 3, "disagree": 0}, "on_each_pair's_order": {"agree": 3, "disagree": 0}, "mean_difference": -109.0, "mean_absolute_difference_as_percent_of_the_mean_size": 13.6, "mean_absolute_difference_in_changes_between_members_as_percent_of_their_mean_size": 10.1}, "PBEsol against r²SCAN+rVV10": {"on_each_member's_sign": {"agree": 3, "disagree": 0}, "on_each_pair's_order": {"agree": 3, "disagree": 0}, "mean_difference": -158.0, "mean_absolute_difference_as_percent_of_the_mean_size": 19.9, "mean_absolute_difference_in_changes_between_members_as_percent_of_their_mean_size": 26.9}, "LDA against r²SCAN+rVV10": {"on_each_member's_sign": {"agree": 3, "disagree": 0}, "on_each_pair's_order": {"agree": 3, "disagree": 0}, "mean_difference": -78.8, "mean_absolute_difference_as_percent_of_the_mean_size": 9.9, "mean_absolute_difference_in_changes_between_members_as_percent_of_their_mean_size": 29.6}, "one-shot HSE06 against r²SCAN+rVV10": {"on_each_member's_sign": {"agree": 3, "disagree": 0}, "on_each_pair's_order": {"agree": 3, "disagree": 0}, "mean_difference": -155.0, "mean_absolute_difference_as_percent_of_the_mean_size": 19.4, "mean_absolute_difference_in_changes_between_members_as_percent_of_their_mean_size": 34.1}, "HSE06 against r²SCAN+rVV10": {"on_each_member's_sign": {"agree": 3, "disagree": 0}, "on_each_pair's_order": {"agree": 3, "disagree": 0}, "mean_difference": -156.0, "mean_absolute_difference_as_percent_of_the_mean_size": 19.6, "mean_absolute_difference_in_changes_between_members_as_percent_of_their_mean_size": 36.1}}}, {"quantity": "the film's gap, in eV", "methods_and_checks": ["Single points, in VASP unless another code is named, on r²SCAN+rVV10 structures that the learned potential PET-MAD searched, at 0 K with static nuclei. One-shot HSE06 is HSE06's energy and levels on r²SCAN+rVV10's orbitals, without self-consistency. The crystals' ionisation energies in HSE06, one-shot or self-consistent, against 9 from photoemission on oxides and GaN: 7% off on average (our mark is 10%), and 3 are too large in size; the changes between them are 71% off (mark 50%), and 24 of 27 go the right way. This missed our marks. A search with twice the effort, from another seed, found a lower form, by over 0.02 J/m², in 3 of 34 films with an ending or moved ions that keep their phase. The largest gain was 0.09 J/m², or 8% of their mean surface energy. The records give the forms so found, but a film with no such start may have missed as much. With hydrogen on the faces, the levels depend on which of several nearly tied arrangements is lowest. In 33 of our first 94 watered films with several forms, those within 0.1 eV of each other differed by over 0.5 eV in the vacuum's step, and by up to 1.9 eV, or 30% of an ionisation energy. One-shot gaps are wider than self-consistent ones by 10% in TiO2, 32% in CeO2, and within 5% of them in our other compounds that had both."], "members": [{"member": "HfO2", "note": "The bare film that its change counts from is only metastable, 0.54 J/m² over one that has left the phase, in r²SCAN+rVV10.", "r²SCAN+rVV10": 4.35, "one-shot HSE06": 5.37, "HSE06": 5.22}, {"member": "ZrO2", "r²SCAN+rVV10": 4.02, "one-shot HSE06": 5.21, "HSE06": 5.05}, {"member": "Hf0.5Zr0.5O2", "note": "The bare film that its change counts from is only metastable, 0.52 J/m² over one that has left the phase, in r²SCAN+rVV10.", "r²SCAN+rVV10": 4.17, "one-shot HSE06": 5.36, "HSE06": 5.2}], "agreement": {"margin": 0.05, "all methods": {"on_each_member's_sign": {"agree": 3, "disagree": 0}, "on_each_pair's_order": {"agree": 2, "disagree": 0, "too_close_to_tell": 1}}, "one-shot HSE06 against r²SCAN+rVV10": {"on_each_member's_sign": {"agree": 3, "disagree": 0}, "on_each_pair's_order": {"agree": 2, "disagree": 0, "too_close_to_tell": 1}, "mean_difference": 1.13, "mean_absolute_difference_as_percent_of_the_mean_size": 27.1, "mean_absolute_difference_in_changes_between_members_as_percent_of_their_mean_size": 51.5}, "HSE06 against r²SCAN+rVV10": {"on_each_member's_sign": {"agree": 3, "disagree": 0}, "on_each_pair's_order": {"agree": 2, "disagree": 0, "too_close_to_tell": 1}, "mean_difference": 0.977, "mean_absolute_difference_as_percent_of_the_mean_size": 23.4, "mean_absolute_difference_in_changes_between_members_as_percent_of_their_mean_size": 48.5}}}, {"quantity": "the crystal's ionisation energy through the film's faces, as their mean, in eV", "methods_and_checks": ["Single points, in VASP unless another code is named, on r²SCAN+rVV10 structures that the learned potential PET-MAD searched, at 0 K with static nuclei. One-shot HSE06 is HSE06's energy and levels on r²SCAN+rVV10's orbitals, without self-consistency. The crystals' ionisation energies in HSE06, one-shot or self-consistent, against 9 from photoemission on oxides and GaN: 7% off on average (our mark is 10%), and 3 are too large in size; the changes between them are 71% off (mark 50%), and 24 of 27 go the right way. This missed our marks. A search with twice the effort, from another seed, found a lower form, by over 0.02 J/m², in 3 of 34 films with an ending or moved ions that keep their phase. The largest gain was 0.09 J/m², or 8% of their mean surface energy. The records give the forms so found, but a film with no such start may have missed as much. With hydrogen on the faces, the levels depend on which of several nearly tied arrangements is lowest. In 33 of our first 94 watered films with several forms, those within 0.1 eV of each other differed by over 0.5 eV in the vacuum's step, and by up to 1.9 eV, or 30% of an ionisation energy. One-shot gaps are wider than self-consistent ones by 10% in TiO2, 32% in CeO2, and within 5% of them in our other compounds that had both."], "members": [{"member": "HfO2", "note": "The bare film that its change counts from is only metastable, 0.54 J/m² over one that has left the phase, in r²SCAN+rVV10.", "r²SCAN+rVV10": 6.78, "one-shot HSE06": 7.53, "HSE06": 7.53}, {"member": "ZrO2", "r²SCAN+rVV10": 6.64, "one-shot HSE06": 7.39, "HSE06": 7.38}, {"member": "Hf0.5Zr0.5O2", "note": "The bare film that its change counts from is only metastable, 0.52 J/m² over one that has left the phase, in r²SCAN+rVV10.", "r²SCAN+rVV10": 6.71, "one-shot HSE06": 7.47, "HSE06": 7.46}], "agreement": {"margin": 0.05, "all methods": {"on_each_member's_sign": {"agree": 3, "disagree": 0}, "on_each_pair's_order": {"agree": 3, "disagree": 0}}, "one-shot HSE06 against r²SCAN+rVV10": {"on_each_member's_sign": {"agree": 3, "disagree": 0}, "on_each_pair's_order": {"agree": 3, "disagree": 0}, "mean_difference": 0.753, "mean_absolute_difference_as_percent_of_the_mean_size": 11.2, "mean_absolute_difference_in_changes_between_members_as_percent_of_their_mean_size": 7.1}, "HSE06 against r²SCAN+rVV10": {"on_each_member's_sign": {"agree": 3, "disagree": 0}, "on_each_pair's_order": {"agree": 3, "disagree": 0}, "mean_difference": 0.747, "mean_absolute_difference_as_percent_of_the_mean_size": 11.1, "mean_absolute_difference_in_changes_between_members_as_percent_of_their_mean_size": 7.1}}}, {"quantity": "the energy of the change from the bare film, against free H2O at 0 K, in eV for each pair of charges", "methods_and_checks": ["Single points, in VASP unless another code is named, on r²SCAN+rVV10 structures that the learned potential PET-MAD searched, at 0 K with static nuclei. One-shot HSE06 is HSE06's energy and levels on r²SCAN+rVV10's orbitals, without self-consistency. It hasn't been checked against measurements. A search with twice the effort, from another seed, found a lower form, by over 0.02 J/m², in 3 of 34 films with an ending or moved ions that keep their phase. The largest gain was 0.09 J/m², or 8% of their mean surface energy. The records give the forms so found, but a film with no such start may have missed as much."], "members": [{"member": "HfO2", "note": "The bare film that its change counts from is only metastable, 0.54 J/m² over one that has left the phase, in r²SCAN+rVV10.", "r²SCAN+rVV10": -3.549, "r²SCAN": -3.398, "PBEsol": -3.259, "LDA": -3.699, "one-shot HSE06": -3.217, "HSE06": -3.21}, {"member": "Hf0.5Zr0.5O2", "note": "The bare film that its change counts from is only metastable, 0.52 J/m² over one that has left the phase, in r²SCAN+rVV10.", "r²SCAN+rVV10": -3.421, "r²SCAN": -3.269, "PBEsol": -3.162, "LDA": -3.605, "one-shot HSE06": -3.103, "HSE06": -3.103}], "agreement": {"margin": 0.03, "all methods": {"on_each_member's_sign": {"agree": 2, "disagree": 0}, "on_each_pair's_order": {"agree": 1, "disagree": 0}}, "r²SCAN against r²SCAN+rVV10": {"on_each_member's_sign": {"agree": 2, "disagree": 0}, "on_each_pair's_order": {"agree": 1, "disagree": 0}, "mean_difference": 0.151, "mean_absolute_difference_as_percent_of_the_mean_size": 4.3, "mean_absolute_difference_in_changes_between_members_as_percent_of_their_mean_size": 0.8}, "PBEsol against r²SCAN+rVV10": {"on_each_member's_sign": {"agree": 2, "disagree": 0}, "on_each_pair's_order": {"agree": 1, "disagree": 0}, "mean_difference": 0.274, "mean_absolute_difference_as_percent_of_the_mean_size": 7.9, "mean_absolute_difference_in_changes_between_members_as_percent_of_their_mean_size": 24.2}, "LDA against r²SCAN+rVV10": {"on_each_member's_sign": {"agree": 2, "disagree": 0}, "on_each_pair's_order": {"agree": 1, "disagree": 0}, "mean_difference": -0.167, "mean_absolute_difference_as_percent_of_the_mean_size": 4.8, "mean_absolute_difference_in_changes_between_members_as_percent_of_their_mean_size": 26.6}, "one-shot HSE06 against r²SCAN+rVV10": {"on_each_member's_sign": {"agree": 2, "disagree": 0}, "on_each_pair's_order": {"agree": 1, "disagree": 0}, "mean_difference": 0.325, "mean_absolute_difference_as_percent_of_the_mean_size": 9.3, "mean_absolute_difference_in_changes_between_members_as_percent_of_their_mean_size": 10.9}, "HSE06 against r²SCAN+rVV10": {"on_each_member's_sign": {"agree": 2, "disagree": 0}, "on_each_pair's_order": {"agree": 1, "disagree": 0}, "mean_difference": 0.328, "mean_absolute_difference_as_percent_of_the_mean_size": 9.4, "mean_absolute_difference_in_changes_between_members_as_percent_of_their_mean_size": 16.4}}}, {"quantity": "the mean surface stress, in N/m", "methods_and_checks": ["Single points, in VASP unless another code is named, on r²SCAN+rVV10 structures that the learned potential PET-MAD searched, at 0 K with static nuclei. One-shot HSE06 is HSE06's energy and levels on r²SCAN+rVV10's orbitals, without self-consistency. It hasn't been checked against measurements. A search with twice the effort, from another seed, found a lower form, by over 0.02 J/m², in 3 of 34 films with an ending or moved ions that keep their phase. The largest gain was 0.09 J/m², or 8% of their mean surface energy. The records give the forms so found, but a film with no such start may have missed as much."], "members": [{"member": "HfO2", "note": "The bare film that its change counts from is only metastable, 0.54 J/m² over one that has left the phase, in r²SCAN+rVV10.", "r²SCAN+rVV10": 1.42}, {"member": "ZrO2", "r²SCAN+rVV10": 1.27}, {"member": "Hf0.5Zr0.5O2", "note": "The bare film that its change counts from is only metastable, 0.52 J/m² over one that has left the phase, in r²SCAN+rVV10.", "r²SCAN+rVV10": 1.32}]}, {"quantity": "the vacuum's level beside the polarisation's negative face, over that beside its positive one, in eV", "methods_and_checks": ["Single points, in VASP unless another code is named, on r²SCAN+rVV10 structures that the learned potential PET-MAD searched, at 0 K with static nuclei. One-shot HSE06 is HSE06's energy and levels on r²SCAN+rVV10's orbitals, without self-consistency. It hasn't been checked against measurements. A search with twice the effort, from another seed, found a lower form, by over 0.02 J/m², in 3 of 34 films with an ending or moved ions that keep their phase. The largest gain was 0.09 J/m², or 8% of their mean surface energy. The records give the forms so found, but a film with no such start may have missed as much. With hydrogen on the faces, the levels depend on which of several nearly tied arrangements is lowest. In 33 of our first 94 watered films with several forms, those within 0.1 eV of each other differed by over 0.5 eV in the vacuum's step, and by up to 1.9 eV, or 30% of an ionisation energy."], "members": [{"member": "HfO2", "note": "The bare film that its change counts from is only metastable, 0.54 J/m² over one that has left the phase, in r²SCAN+rVV10.", "r²SCAN+rVV10": -1.16, "r²SCAN": -1.18, "PBEsol": -1.04, "LDA": -0.99}, {"member": "ZrO2", "r²SCAN+rVV10": -1.04, "r²SCAN": -1.05, "PBEsol": -0.92, "LDA": -0.89}, {"member": "Hf0.5Zr0.5O2", "note": "The bare film that its change counts from is only metastable, 0.52 J/m² over one that has left the phase, in r²SCAN+rVV10.", "r²SCAN+rVV10": -1.13, "r²SCAN": -1.14, "PBEsol": -1.01, "LDA": -0.97}], "agreement": {"margin": 0.05, "all methods": {"on_each_member's_sign": {"agree": 3, "disagree": 0}, "on_each_pair's_order": {"agree": 2, "disagree": 0, "too_close_to_tell": 1}}, "r²SCAN against r²SCAN+rVV10": {"on_each_member's_sign": {"agree": 3, "disagree": 0}, "on_each_pair's_order": {"agree": 2, "disagree": 0, "too_close_to_tell": 1}, "mean_difference": -0.0133, "mean_absolute_difference_as_percent_of_the_mean_size": 1.2, "mean_absolute_difference_in_changes_between_members_as_percent_of_their_mean_size": 8.3}, "PBEsol against r²SCAN+rVV10": {"on_each_member's_sign": {"agree": 3, "disagree": 0}, "on_each_pair's_order": {"agree": 2, "disagree": 0, "too_close_to_tell": 1}, "mean_difference": 0.12, "mean_absolute_difference_as_percent_of_the_mean_size": 10.8, "mean_absolute_difference_in_changes_between_members_as_percent_of_their_mean_size": 0.0}, "LDA against r²SCAN+rVV10": {"on_each_member's_sign": {"agree": 3, "disagree": 0}, "on_each_pair's_order": {"agree": 2, "disagree": 0, "too_close_to_tell": 1}, "mean_difference": 0.16, "mean_absolute_difference_as_percent_of_the_mean_size": 14.4, "mean_absolute_difference_in_changes_between_members_as_percent_of_their_mean_size": 16.7}}}, {"quantity": "the polar shift in the film's middle, as a percentage of the crystal's", "methods_and_checks": ["Single points, in VASP unless another code is named, on r²SCAN+rVV10 structures that the learned potential PET-MAD searched, at 0 K with static nuclei. One-shot HSE06 is HSE06's energy and levels on r²SCAN+rVV10's orbitals, without self-consistency. It hasn't been checked against measurements. A search with twice the effort, from another seed, found a lower form, by over 0.02 J/m², in 3 of 34 films with an ending or moved ions that keep their phase. The largest gain was 0.09 J/m², or 8% of their mean surface energy. The records give the forms so found, but a film with no such start may have missed as much. With hydrogen on the faces, the levels depend on which of several nearly tied arrangements is lowest. In 33 of our first 94 watered films with several forms, those within 0.1 eV of each other differed by over 0.5 eV in the vacuum's step, and by up to 1.9 eV, or 30% of an ionisation energy."], "members": [{"member": "HfO2", "note": "The bare film that its change counts from is only metastable, 0.54 J/m² over one that has left the phase, in r²SCAN+rVV10.", "r²SCAN+rVV10": 115.0}, {"member": "ZrO2", "r²SCAN+rVV10": 115.0}, {"member": "Hf0.5Zr0.5O2", "note": "The bare film that its change counts from is only metastable, 0.52 J/m² over one that has left the phase, in r²SCAN+rVV10.", "r²SCAN+rVV10": 113.0}]}]}